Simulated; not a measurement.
{"defect": "one of the stack's own Si–Si bonds", "passivant": "NH", "place": "1.6 Å into the Si from interface 1, Si(001) under SiO₂", "stack": "SiO₂ on Si(001) (model 3)", "series": ["the passivants of one bond (at Si89–Si104, one of the stack's own Si–Si bonds) in a stack of SiO₂ on Si(001) (model 3), by the passivant"], "model": "The clean cell has 208 atoms and is 10.9 × 10.9 Å in the plane. It repeats 18 Å of Si and 12 Å of amorphous SiO₂, with no vacuum. In the plane the Si has r²SCAN's lattice constant (a = 5.444 Å). The film is one small, fully bonded network of about 2.2 g/cm³, which stands in for the glass. The channel's atoms with one, two and three bonds to O number 2, 5 and 2 at interface 1, and 2, 5 and 0 at interface 2. The cell is one of 48 networks that were annealed by switching bonds under a model of springs, with six H atoms on chosen sorts of site. The learned potential PET-MAD relaxed the lowest, and r²SCAN chose among eight for a low energy, a clean gap, a small field in the channel and a usual density. The cell was aged until 47 anneals and pushes with PET-MAD proposed nothing that r²SCAN put 0.01 eV lower. r²SCAN then relaxed its atoms and its period. A real interface has many local structures, and this is only one. The disorder of so small a cell leaves a built-in field of about 0.5 V/nm in the film, in HSE06, which shifts its levels with depth.", "method": "Plane-wave PAW DFT in our DFT code, with waves that fade out about a cutoff of 510 eV and end at 561, the one k-point (¼, ¼, ¼) and 0.01 eV of Gaussian smearing. The meta-GGA r²SCAN and the screened hybrid HSE06 each relaxed all the atoms, at a fixed lattice. The learned potential PET-MAD, which knows no charge, relaxed 44 starts of the bare defect and 56 with the passivant, and proposed their forms. Rough neutral single points, and then the relaxed states' orbitals, suggested which charges could be stable with the Fermi level between about -1.6 and 2.7 eV on HSE06's scale below. No charge past ±4 was tried, nor past ±2 in a cell that differs from the clean one only by an O atom or an added H. r²SCAN relaxed the likeliest forms, and any that were built by rule, with the charge +2, +1 or 0 when bare and 0 with the passivant. In each charge that the bare defect or the passivated one held, it also relaxed any new form among the lowest two that another learned potential found from those forms and 32 or more distortions. For the bare and the passivated defect that search had two rounds, whose starts and forms are counted together, repeats included. The second had more and other distortions, and handed up to twice as many forms to r²SCAN. HSE06 relaxed the lowest of them, and further starts. Each charge's lowest state was then solved again with a free spin and a search for lower electronic states. A charge counts only if it stays at the defect, and its periodic images are removed by this study's own solution of Komsa and Pasquarello's model for layered dielectrics. The single points are only of the charges that HSE06 holds. So small a cell can't show a shallow level. A layer's band edges are calculated apart, in the same functional on a k-mesh, and lined up by the potential at its inner atoms. They are the bulk material's, and lack a thin layer's confinement, though a monolayer's are those of the lone sheet. A crystal's have r²SCAN's shift from spin–orbit coupling, which nothing else has, and a glass's lie in the tails of its bands. No energy has vibrations or temperature.", "known_errors": "Against 10 measured activation energies of H₂'s reaction with dangling bonds and of the H's loss, with zero-point terms, HSE06 was 0.35 eV off on average (16% of their size). That missed our marks, but beat predicting no change between like cases. The others' mean misses were: HISS 0.36 eV (17%), r²SCAN 0.39 eV (18%). At the Si and Ge of a channel, its barriers counted from H₂ in the gas were on average 0.33 eV too low (21%), and its energies to free an H atom 0.48 eV too high (18%). Some of the measured barriers count from H₂ dissolved in the oxide, which could move that first error by 0.1 eV (6%) either way. Those are all in Si, SiGe, SiC or SiO₂, and no other material's, passivant's or step's energy was checked. r²SCAN's anharmonic X–H stretches were on average 2.6% from 12 measured ones, some of them on free surfaces. That failed our check, as it did no better between like cases than predicting no change. Against 10 measured levels of dangling bonds at Si and SiC under SiO₂, HSE06 was 0.58 eV off on average (28% of the gap). That failed our check, as it did no better between like cases than predicting no change. On Si its +1/0 levels were on average 0.31 eV too low (28%), and its 0/−1 levels 0.13 eV too high (12%). On SiC those of a C adatom over a second-layer C, which may not be the measured centre, were 2.01 eV too high (62%). Against 46 measured levels of main-group defects in bulk crystals, placed in the middle of such stacks' channels, HSE06 gave a value for 43, and was 0.13 eV off on average (7% of the gap). That missed our marks, but beat predicting no change between like cases. Against 24 measured levels of transition metals placed likewise, HSE06 was 0.18 eV off on average (13% of the gap). That passed our check. Against 9 measured levels in insulators, which are less surely assigned, HSE06 gave a value for 7, and was 0.54 eV off on average (8% of the insulator's calculated gap), mostly too low. That missed our marks, but beat predicting no change between like cases. Against 36 measured valence offsets at insulators, HSE06 was 0.73 eV off on average (36% of their size), mostly too low. That missed our marks, but beat predicting no change between like cases. HSE06's isotropic hyperfine couplings were a median of 22% from 9 measured ones. That missed our marks, but beat predicting no change between like cases. This stack's HSE06 barrier for holes from Si into amorphous SiO₂, as a mean over its interfaces, is 0.69 eV (15%) under the median of 4 laboratories' measurements. This stack's HSE06 barrier for electrons from the valence edge of Si into amorphous SiO₂, as a mean over its interfaces, is 0.55 eV (13%) under the median of 2 laboratories' measurements. A 4×4 k-mesh moved r²SCAN's formation energies of seven defects by up to 0.03 eV (about 1%) in a stack on Si that is 12 Å wide, and a Si vacancy's by 0.18 eV (about 5%) in one of 11 Å. The search for forms had one round unless the method says two, and it can miss a lower one, above all in a glass. After one round, a harder search put some charge over 0.1 eV lower in r²SCAN in 18 of 70 random defects, by 0.55 eV on average (19% of those formation energies) and up to 1.3. After two, a third round did so in 8 of 50 others, by 0.47 eV on average (23% of those formation energies) and up to 1.0. A state with fewer than two unpaired electrons had our DFT code's light search for lower electronic states, and its standard one lowered none of 180 such states. In 139 defects, VASP's r²SCAN levels on the same structures differed by 0.02 eV on average (0.8% of the first layer's HSE06 gap). In 73 cases drawn at random, a wider search from another seed found a passivated form over 0.1 eV lower in r²SCAN for 21, by up to 3.44 eV (74% of its binding energy). In 69 cases, VASP's r²SCAN binding energy on the same structures differed by 0.03 eV on average (0.5%).", "notes": ["In each charge the search preferred forms in which each group stays whole. One with other bonds can be lower.", "Bare: At a level outside the gap of Si, one of the two charges would in time give its carrier to those bands. It stays at the defect here, since this thin cell's gap is wider or its own atoms hold it.", "With the passivant: No other charge was run, as no form had an orbital at the defect that could take one in that range. This cell can't show a shallow level."], "conventions": "Edges, levels and orbitals count from each functional's own valence edge of Si, where that layer comes nearest to the bare defect. A built-in field makes that edge vary with depth, which moves any energy that changes the charge. A binding energy is what it takes to remove the passivant, and a reaction energy is negative where passivation gives energy off. An energy at an edge or at mid-gap has the Fermi level there in Si, and each defect in its lowest held charge. Atoms keep their numbers in the clean stack, added ones follow those, and z runs across the layers. Each near atom is at its periodic image nearest the defect, so a bond may cross the cell's edge. An IAO charge is an atom's charge in our DFT code's intrinsic atomic orbitals.", "band_edges_eV": {"HSE06": {"Si": {"valence": 0.0, "conduction": 1.13}, "amorphous SiO₂": {"valence": -3.42, "conduction": 4.05}}, "HISS": {"Si": {"valence": 0.0, "conduction": 1.41}, "amorphous SiO₂": {"valence": -3.92, "conduction": 4.62}}, "TASK": {"Si": {"valence": 0.0, "conduction": 1.0}, "amorphous SiO₂": {"valence": -3.24, "conduction": 5.26}}, "r²SCAN": {"Si": {"valence": 0.0, "conduction": 0.76}, "amorphous SiO₂": {"valence": -2.84, "conduction": 3.52}}, "G₀W₀ from HSE06, in the bulk crystal, on HSE06's scale, with no like correction to the defect's levels": {"known_error": "G₀W₀'s edges aren't shown to be better than the hybrids'. It has no vertex terms or vibrations, its gap of Si is 1.41 eV, or 26% over the 1.12 measured at room temperature, and a start from r²SCAN made seven crystals' gaps 6 to 15% narrower.", "Si": {"valence": -0.55, "conduction": 0.86}}}, "binding_energy_eV": {"against a free NH radical": {"with both in charge 0": {"HSE06": 4.68, "HISS": 4.74, "r²SCAN": 4.84}, "at the valence edge": {"HSE06": 4.68, "HISS": 4.74, "r²SCAN": 4.84}, "at mid-gap": {"HSE06": 4.68, "HISS": 4.74, "r²SCAN": 4.84}, "at the conduction edge": {"HSE06": 4.68, "HISS": 4.74, "r²SCAN": 4.84}}}, "reaction_energy_at_mid-gap_eV": {"exchanging atoms with N₂ molecules and H₂ molecules": {"HSE06": -1.21, "HISS": -1.43, "r²SCAN": -1.38}, "from NH₃, giving off H₂": {"HSE06": -0.1, "HISS": -0.2, "r²SCAN": -0.39}}, "effect on the gap of Si": {"bare, it is neutral across the gap; with the passivant, it is neutral across the gap": ["HSE06", "HISS", "r²SCAN"]}, "lowest_held_charges_as_the_Fermi_level_rises_through_that_gap": {"bare": {"HSE06": ["0"], "HISS": ["0"], "TASK": ["0"], "r²SCAN": ["0"]}, "passivated": {"HSE06": ["0"], "HISS": ["0"], "r²SCAN": ["0"]}}, "charge_transition_levels_eV": {"bare": {"+2/+1, which are never the lowest together in HSE06": {"HSE06": -0.11, "HISS": 0.01, "TASK": -0.56}, "+2/0": {"HSE06": -0.56, "HISS": -0.43, "TASK": -1.08}, "+1/0, which are never the lowest together in HSE06": {"HSE06": -1.0, "HISS": -0.88, "TASK": -1.6, "r²SCAN": -1.22}}, "passivated": "No deep level was found."}, "agreement_of_the_functionals": {"spread_of_the_binding_energy_at_mid-gap": "0.16 eV, or 3% of HSE06's binding energy", "all_give_the_reaction_with_the_elements_one_sign": true, "all_give_one_effect_on_the_gap": true}, "bare_at_mid-gap_in_HSE06": [{"charge": "0", "net_spin_moment_mu_B": 0, "atoms": [{"atom": "Si89", "bonds_angstrom": {"O107": 1.638, "Si83": 2.319, "Si104": 2.34, "Si86": 2.341}, "bond_angles_degrees": [100.9, 103.1, 106.3, 112.6, 112.6, 120.1], "iao_charge": 0.47, "iao_charge_in_the_clean_stack": 0.47}, {"atom": "Si104", "bonds_angstrom": {"O196": 1.639, "O144": 1.647, "Si96": 2.308, "Si89": 2.34}, "bond_angles_degrees": [104.8, 107.4, 107.5, 108.1, 109.6, 119.2], "iao_charge": 1.03, "iao_charge_in_the_clean_stack": 1.03}], "distances_across_the_defect_angstrom": {"Si89–Si104": 2.34}, "largest_move_of_a_host_atom_angstrom": {"within 5 Å": 0.0, "beyond": 0.0}, "included_correction_for_periodic_images_eV": 0.0}], "passivated_in_HSE06": [{"charge": "0", "net_spin_moment_mu_B": 0, "atoms": [{"atom": "N209", "bonds_angstrom": {"H210": 1.012, "Si104": 1.678, "Si89": 1.707}, "bond_angles_degrees": [111.2, 116.3, 128.3], "iao_charge": -1.05}, {"atom": "H210", "bonds_angstrom": {"N209": 1.012}, "iao_charge": 0.32}, {"atom": "Si89", "bonds_angstrom": {"O107": 1.638, "N209": 1.707, "Si83": 2.285, "Si86": 2.337}, "bond_angles_degrees": [100.2, 100.5, 105.5, 109.1, 116.8, 122.6], "iao_charge": 0.94, "iao_charge_in_the_clean_stack": 0.47}, {"atom": "Si104", "bonds_angstrom": {"O144": 1.637, "O196": 1.639, "N209": 1.678, "Si96": 2.293}, "bond_angles_degrees": [102.9, 107.8, 109.8, 110.0, 111.3, 114.6], "iao_charge": 1.38, "iao_charge_in_the_clean_stack": 1.03}], "distances_across_the_defect_angstrom": {"Si89–Si104": 3.05}, "new_bonds_angstrom": {"Si89–N209": 1.71, "Si104–N209": 1.68, "N209–H210": 1.01}, "broken_bonds_angstrom": {"Si89–Si104": 3.05}, "largest_move_of_a_host_atom_angstrom": {"within 5 Å": 0.66, "beyond": 0.14}, "included_correction_for_periodic_images_eV": 0.0, "near_atoms_angstrom": {"N209": [0.09, -0.14, 0.03], "H210": [0.83, -0.12, 0.72], "Si89": [0.51, 0.77, -1.35], "Si104": [-1.44, -0.52, 0.6], "O107": [1.44, 1.94, -0.68], "O196": [-1.12, -1.35, 1.98], "O144": [-2.39, 0.78, 0.93], "O197": [0.65, 2.02, 1.92], "Si97": [1.11, 2.88, 0.62], "Si96": [-2.43, -1.91, -0.93], "Si83": [1.84, -0.61, -2.6], "O190": [1.16, -2.79, 1.53], "Si86": [-1.03, 2.08, -2.52], "H106": [3.37, 0.43, 1.01], "Si131": [-0.15, -2.56, 2.47], "Si92": [3.07, -1.91, -1.1], "Si101": [-3.42, 1.91, 0.34], "Si99": [1.96, -3.47, 0.28], "Si138": [0.31, 1.95, 3.5], "O192": [0.96, 0.56, 4.05], "Si100": [4.28, -0.5, 0.28], "Si103": [-3.72, -3.03, 0.68], "Si73": [0.43, 3.49, -3.73]}}], "hydrogen's_vibrations_in_r²SCAN": {"charge": "0", "stretches_with_only_that_bond's_atoms_moving_per_cm": [{"bond": "N209–H210", "length_angstrom": 1.014, "with_H": {"harmonic": 3509, "anharmonic_fundamental": 3359}, "with_D": {"harmonic": 2564, "anharmonic_fundamental": 2484}}]}, "run_times": ["r²SCAN relaxation in our DFT code, 20 runs (208 to 210 atoms): 37 to 203 s each on 16 vCPUs (AMD EPYC, AMD EPYC 9755, Intel Xeon).", "search of the defect's forms with the learned potential PET-MAD, 4 runs (208 to 210 atoms): 201 to 432 s each on 16 vCPUs (AMD EPYC, Intel Xeon).", "r²SCAN single point with a search for lower states in our DFT code, 7 runs (208 to 210 atoms): 67 to 500 s each on 16 vCPUs (AMD EPYC, Intel Xeon).", "r²SCAN rough single points on the proposed forms in our DFT code, 5 runs (208 to 210 atoms): 30 to 119 s each on 16 vCPUs (Intel Xeon, Intel Xeon 6975P-C).", "relaxations with a learned potential, and not DFT, 8 runs (208 to 210 atoms): 3 to 14 s each on one shared H100.", "HSE06 relaxation in our DFT code (208 atoms): 17 s on one H200.", "HSE06 single point with a search for lower states in our DFT code, 3 runs (208 atoms): 25 to 27 s each on one H200.", "HSE06 relaxation in our DFT code, 3 runs (208 atoms): 14 to 34 s each on one H100.", "HSE06 single point with a search for lower states in our DFT code (208 atoms): 29 s on one H100.", "HISS single point with a search for lower states in our DFT code, 4 runs (208 atoms): 44 to 50 s each on one H200.", "TASK single point with a search for lower states in our DFT code, 4 runs (208 atoms): 72 to 196 s each on 16 vCPUs (AMD EPYC).", "HSE06 relaxation in our DFT code (210 atoms): 211 s on 16 vCPUs (Intel Xeon).", "HSE06 single point with a search for lower states in our DFT code (210 atoms): 1,356 s on 16 vCPUs (Intel Xeon).", "HISS single point with a search for lower states in our DFT code (210 atoms): 1,446 s on 16 vCPUs (Intel Xeon).", "r²SCAN displacements of hydrogen in our DFT code (210 atoms): 337 s on 16 vCPUs (Intel Xeon)."]}